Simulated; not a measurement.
{"formula": "TiV2O7", "space_group": "Pa-3", "property": "vacancy", "of": {"defect": "Ti vacancy", "charge": 0}, "method": {"name": "r²SCAN supercell, relaxed in a fixed cell", "program": "dft", "known_error": "In 25 pure metals the vacancy's energy was 0.3 eV from the measured one on average and up to 1.1 eV off, and five vacancies other than O's in compounds with a gap were 0.2 to 1.1 eV too low; no alloy or metallic compound was checked, and of magnetic compounds only two oxides, whose O vacancies were 0.3 and 0.9 eV too high."}, "notes": ["Only the neutral defect was calculated, though in a crystal with a gap a charged one may cost less.", "The remaining notes are on the crystal's structure and ground state.", "In our tests on thirteen oxides of pentavalent V, the gap in r²SCAN was from 13% narrower than the measured one to 30% wider, and more often wider."], "structure": {"cell": {"a": 8.566}, "sites": [["Ti", "4a", 0, 0, 0], ["V", "8c", 0.3812, 0.3812, 0.3812], ["O", "4b", 0.5, 0.5, 0.5], ["O", "24d", 0.0643, 0.6933, 0.4013]], "relaxed_in": "r²SCAN", "starting_structure": "a calculated one from the Materials Project"}, "values": {"formation_energy_with_its_atom_put_in_its_element_eV": null, "element_as": null, "change_of_net_moment_muB": null}, "ground_state": {"method": "r²SCAN", "program": "dft", "energy_above_hull_meV_per_atom": 0, "magnetic_order": "none"}, "notes_on_the_results": {"notes": ["Its energy isn't settled. Of the 49 atoms over 5.3 Å away, it moves 1 by more than the 0.5 Å that is allowed. The largest such move is O's 0.54 Å, so the supercell may be too small for it, or the crystal unstable. With the atom put back, the supercell doesn't return to the crystal's state, but stays 4.62 eV above it. In a supercell of 80 atoms that repeats every 12.1 Å, the calculation gave 14.09 eV for the vacancy, against ω-Ti (space group P6/mmm, lower in r²SCAN than its usual form). Relaxed again without the vacancy, the supercell stays 4.62 eV above the undistorted crystal, so the vacancy is set against the undistorted one, with only 0.05 eV taken off for that. A lone vacancy's energy in this crystal may be very different, so nothing here counts as a value. A learned potential (PET-OMat) finds the crystal itself ready to distort, which may be its own error, so DFT started from the undistorted crystal. There was no general search for other minima, and one may be lower. Six further starting structures for DFT had a new bond or two between the vacancy's anions, or one anion moved into the empty site. One of the first kind gave the lowest form."]}, "run_times": {"this_property": ["The learned potential PET-OMat, relaxations of a supercell with a vacancy (79 atoms, 1 defect position): 3.6 min on 16 vCPUs (AMD EPYC).", "r²SCAN relaxation in a fixed cell, 10 runs (2×2×2 k-mesh): from 31 s (79 atoms, 11 steps) to 3.1 min (79 atoms, 25 steps) on 16 vCPUs (AMD EPYC), summing to 17 min.", "r²SCAN single point, 21 runs: from 23 s to 2.5 min (both of those: 79 atoms, 2×2×2 k-mesh, spin-polarised) on 16 vCPUs (AMD EPYC), summing to 17 min.", "r²SCAN single point, 2 runs (40 atoms): 18 s (16 k-points) and 21 s (32 k-points) on 4 vCPUs (AMD EPYC).", "Together these used 10 vCPU-hours.", "Its runs, timed or not, include those on the perfect crystal, but not any shared ones behind its element's energy."]}}